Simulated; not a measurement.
{"formula": "Cr2Se3", "space_group": "C2/m", "property": "magnetic moments under pressure", "method": {"name": "r²SCAN, from cells of slightly less and more volume with the shape and atoms relaxed, at 0 K", "program": "dft", "known_error": "In our tests of r²SCAN on three strongly magnetic metals, the net moment's fall with pressure was within 12% of the measured one in two of them, but three times too small in YFe₂, and in 29 crystals whose d ln m/d ln V was 1 or more, another meta-GGA found no magnetic order in half, and typically differed by a factor of two in the rest."}, "notes": ["r²SCAN can give V, Cr or Mn moments that are too large, or that the real metal lacks, and may then make it far too soft. In one test, on ten metals in which a third or more of the atoms were of those elements and had at least 1 μB, three bulk moduli were 24 to 43% below the measured ones, and the rest within 18%.", "The remaining notes are on the crystal's structure and ground state.", "Without a U, r²SCAN can turn an insulating sulfide or selenide with moments into a metal, as r²SCAN did GaV₄S₈ in our tests, though most such metals had no gap in HSE06 either.", "r²SCAN can give a metal moments that are too large, or that the real one lacks, and can choose the wrong order.", "r²SCAN's large moments on Cr made several metals' volumes over 5% too large in our tests."], "caution": "The crystal's structure or ground state is in some doubt; see the notes after the results.", "values": {"log_moment_slope_with_log_volume": 0.46, "hydrostatic_bulk_modulus_GPa": 71.5}, "structure": {"cell": {"a": 13.248, "b": 3.677, "c": 8.457, "beta": 103.65}, "sites": [["Cr", "4i", 0.1435, 0, 0.3315], ["Cr", "4i", 0.3333, 0, 0.1597], ["Se", "4i", 0.139, 0, 0.0262], ["Se", "4i", 0.2089, 0, 0.6438], ["Se", "4i", 0.4808, 0, 0.6762]], "relaxed_in": "r²SCAN", "starting_structure": "a calculated one from the Open Quantum Materials Database"}, "ground_state": {"method": "r²SCAN", "program": "dft", "energy_above_hull_meV_per_atom": 54, "magnetic_order": "ferromagnetic"}, "notes_on_the_results": {"notes": ["With 2% less and more volume (steps of 0.02 in ln V), and the shape and atoms relaxed, in the same magnetic order, the pressure changes by +1.50 and −1.36 GPa, which is a bulk modulus of 71.5 GPa. Each 1% of volume changes a by 0.43%, b by 0.29% and c by 0.30%, and the angles too.", "The integral of the spin density's size, which is 1.53 μB per atom, changes by −0.92% when squeezed and by +0.93% when stretched, so d ln m/d ln V is 0.46. The net moment doesn't change.", "The remaining notes are on the crystal's structure and ground state.", "The crystal lies 54 meV per atom above another structure of this formula, a measured one (COD 1527062) in space group R-3."]}, "run_times": {"this_property": ["r²SCAN relaxation in a fixed cell, 7 runs (10 atoms, 480 k-points, spin-polarised): from 29 s (3 steps) to 88 s (4 steps) on 16 vCPUs, summing to 7.6 min."]}}